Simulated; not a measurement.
{"material": "amorphous B₀.₇Al₀.₃O₁.₅ on Si", "family": "amorphous insulators on silicon, germanium and other cubic channels", "design": {"channel": "Si", "host": "B", "guest": "Al", "share": 0.3, "nitrogen": 0}, "what": "one periodic stack of amorphous B₀.₇Al₀.₃O₁.₅ and Si(001), with two interfaces", "formula": "Al17B39O100Si88", "method": "A stack is periodic, with two abrupt interfaces on Si(001), and has no native oxide, interlayer, hydrogen or fixed charge. The insulator has just enough extra anions to take the electrons of the faces' cut bonds. The insulator was melted and quenched between the faces by the learned potential PET-MAD, with every mass set to 25 u, under restraints that keep the channel whole, its back bonds free of anions, the anions apart and the film unpolarised. Then r²SCAN relaxed it for up to about eight steps at one k-point, with the channel's inner planes held, and lined up the two sides by the potentials at their atoms. The insulator's edges are medians over 6 cells of the glass alone, which PET-MAD quenched and r²SCAN relaxed. They are from PBE0 with 1/ε∞ of exact exchange, in one snapshot of PET-MAD's zero-point and 300 K vibrations. The channel's edges are HSE06's at r²SCAN's lattice, with the valence edge raised as spin–orbit coupling raises r²SCAN's. The code is our DFT code, but for the channel's lattice and spin–orbit shift and the glass's ε∞, which are VASP's.", "check_against_measurements": {"summary": "This method failed its check, against internal photoemission from one group on 12 channels and photoemission from seven groups on silicon. Between channels, a change in the insulator's conduction edge over the channel's valence edge was 0.68 eV off (root mean square), where 0.5 was allowed and predicting no change gives 0.70. A change of insulator was 0.69 eV off for electrons, against 0.64, and 0.87 for holes, against 0.92. Without silica, both were about twice as far off as predicting no change. Against internal photoemission, the conduction edges of insulators other than silica lay 0.5 eV too low on silicon, on average, and 0.5 eV too high on germanium. Barriers for holes were 0.7 eV too high on average, and Al₂O₃'s and HfO₂'s on silicon 0.9 to 2.3 eV too high. Nine of the alloy channels weren't compared, SiGe among them. The channel's gap, which the barrier for electrons subtracts, is unchecked, as are the density, the permittivity and the bonds.", "properties": {}}, "caveats": ["The potential feels no long-range field, and it sets where the ions near the interface end up, and so the interface's dipole. Melting eight pairs again in r²SCAN moved their mean barriers by up to 0.7 eV, and the standard errors leave that out.", "A stack has a gap if r²SCAN gives it over 0.3 eV at its one k-point. The others are averaged in, and the mean is unsound if they are the majority.", "By our own rule, a cell is partly crystallised if its cations' strongest Bragg peak is over half a perfect crystal's. Glassy ones have 0.15 to 0.4 of it, and some lie between.", "The hybrid's gaps of these glasses can miss those of real films by about 2 eV either way. Silica's is 9.9 eV against a measured 8.9 (Afanas'ev and Stesmans, 2000)."], "this_stack": {"electron_barrier_ev": 2.936, "hole_barrier_ev": 5.194, "r2scan_gap_at_one_k_point_ev": 1.228}, "mean_of_all_stacks": {"electron_barrier_ev": 2.557, "hole_barrier_ev": 5.57, "percent_with_a_gap": 90.0}, "partly_crystallised": false, "strongest_bragg_peak_of_the_cations": 0.166, "mean_atom_of_the_channel_faces": {"bonds_to_insulator_anions": 2.0, "bonds_to_insulator_cations": 0.0, "bonds_along_the_face": 0.0, "share_with_under_four_bonds": 0.0}, "largest_force_left_ev_angstrom": 0.066, "quench_ps": 13.8, "structure_from_learned_potential": {"lattice_angstrom": [[10.88, 0.0, 0.0], [0.0, 10.88, 0.0], [0.0, 0.0, 33.115]], "sites_fractional": [["Si", 0.9902, 0.9745, 0.4067], ["Si", 0.2721, 0.2618, 0.4099], ["Si", 0.0242, 0.5059, 0.4097], ["Si", 0.2411, 0.6993, 0.4122], ["Si", 0.534, 0.0198, 0.4093], ["Si", 0.7377, 0.2281, 0.4036], ["Si", 0.4684, 0.4762, 0.4088], ["Si", 0.7852, 0.7698, 0.4142], ["Si", 0.1287, 0.3664, 0.3685], ["Si", 0.3809, 0.1192, 0.3702], ["Si", 0.1364, 0.8591, 0.3724], ["Si", 0.3713, 0.6116, 0.3647], ["Si", 0.6228, 0.3763, 0.3699], ["Si", 0.8788, 0.1145, 0.3662], ["Si", 0.6331, 0.8662, 0.3721], ["Si", 0.8802, 0.6216, 0.3719], ["Si", 0.9996, 0.2474, 0.3279], ["Si", 0.2506, 0.9955, 0.3304], ["Si", 0.0024, 0.747, 0.3294], ["Si", 0.2439, 0.493, 0.3257], ["Si", 0.4989, 0.25, 0.3284], ["Si", 0.7464, 0.9939, 0.3276], ["Si", 0.5008, 0.7487, 0.3298], ["Si", 0.7502, 0.5022, 0.33], ["Si", 0.125, 0.125, 0.2875], ["Si", 0.375, 0.375, 0.2875], ["Si", 0.125, 0.625, 0.2875], ["Si", 0.375, 0.875, 0.2875], ["Si", 0.625, 0.125, 0.2875], ["Si", 0.875, 0.375, 0.2875], ["Si", 0.625, 0.625, 0.2875], ["Si", 0.875, 0.875, 0.2875], ["Si", 0.0, 0.0, 0.2464], ["Si", 0.25, 0.25, 0.2464], ["Si", 0.0, 0.5, 0.2464], ["Si", 0.25, 0.75, 0.2464], ["Si", 0.5, 0.0, 0.2464], ["Si", 0.75, 0.25, 0.2464], ["Si", 0.5, 0.5, 0.2464], ["Si", 0.75, 0.75, 0.2464], ["Si", 0.125, 0.375, 0.2053], ["Si", 0.375, 0.125, 0.2053], ["Si", 0.125, 0.875, 0.2053], ["Si", 0.375, 0.625, 0.2053], ["Si", 0.625, 0.375, 0.2053], ["Si", 0.875, 0.125, 0.2053], ["Si", 0.625, 0.875, 0.2053], ["Si", 0.875, 0.625, 0.2053], ["Si", 0.0, 0.25, 0.1643], ["Si", 0.25, 0.0, 0.1643], ["Si", 0.0, 0.75, 0.1643], ["Si", 0.25, 0.5, 0.1643], ["Si", 0.5, 0.25, 0.1643], ["Si", 0.75, 0.0, 0.1643], ["Si", 0.5, 0.75, 0.1643], ["Si", 0.75, 0.5, 0.1643], ["Si", 0.125, 0.125, 0.1232], ["Si", 0.375, 0.375, 0.1232], ["Si", 0.125, 0.625, 0.1232], ["Si", 0.375, 0.875, 0.1232], ["Si", 0.625, 0.125, 0.1232], ["Si", 0.875, 0.375, 0.1232], ["Si", 0.625, 0.625, 0.1232], ["Si", 0.875, 0.875, 0.1232], ["Si", 0.0054, 0.9977, 0.0813], ["Si", 0.2519, 0.2484, 0.0834], ["Si", 0.9975, 0.5044, 0.0821], ["Si", 0.2563, 0.7492, 0.0806], ["Si", 0.4973, 0.9961, 0.0814], ["Si", 0.7557, 0.246, 0.0818], ["Si", 0.4994, 0.4971, 0.0839], ["Si", 0.757, 0.7466, 0.0823], ["Si", 0.1237, 0.3733, 0.0452], ["Si", 0.3763, 0.1306, 0.0408], ["Si", 0.1418, 0.8855, 0.0396], ["Si", 0.3777, 0.6139, 0.0411], ["Si", 0.625, 0.3746, 0.0443], ["Si", 0.8751, 0.1132, 0.0392], ["Si", 0.6226, 0.8609, 0.0428], ["Si", 0.8906, 0.6375, 0.0379], ["Si", 0.0167, 0.236, 0.0046], ["Si", 0.2365, 0.0378, 0.9961], ["Si", 0.0182, 0.7798, 0.9953], ["Si", 0.2557, 0.4784, 0.0023], ["Si", 0.5326, 0.2231, 0.0024], ["Si", 0.7248, 0.0, 0.0017], ["Si", 0.5286, 0.7102, 0.0012], ["Si", 0.738, 0.5158, 0.0078], ["B", 0.1939, 0.8633, 0.7451], ["O", 0.3008, 0.0038, 0.9526], ["O", 0.5095, 0.2304, 0.9548], ["O", 0.8502, 0.6963, 0.9355], ["O", 0.8654, 0.0759, 0.5508], ["O", 0.8539, 0.2845, 0.8636], ["B", 0.1212, 0.7873, 0.819], ["O", 0.9892, 0.4443, 0.84], ["O", 0.8119, 0.9549, 0.6782], ["Al", 0.5501, 0.3471, 0.5771], ["O", 0.8818, 0.3302, 0.5054], ["O", 0.9854, 0.3028, 0.958], ["O", 0.0643, 0.0603, 0.9057], ["O", 0.6353, 0.6094, 0.9873], ["O", 0.3866, 0.2292, 0.814], ["B", 0.4856, 0.0424, 0.4879], ["B", 0.7613, 0.9443, 0.8615], ["B", 0.3679, 0.1605, 0.5353], ["O", 0.7826, 0.9635, 0.8218], ["O", 0.6507, 0.9896, 0.7505], ["B", 0.4074, 0.6271, 0.4718], ["B", 0.3279, 0.0731, 0.9186], ["O", 0.9917, 0.0457, 0.8202], ["B", 0.9047, 0.4067, 0.952], ["O", 0.9327, 0.8865, 0.9773], ["O", 0.6343, 0.1166, 0.0064], ["O", 0.2823, 0.628, 0.7736], ["O", 0.8216, 0.1612, 0.7921], ["B", 0.6277, 0.1533, 0.6274], ["B", 0.503, 0.1883, 0.8105], ["B", 0.7908, 0.0078, 0.6421], ["O", 0.8867, 0.8782, 0.4244], ["O", 0.4938, 0.5619, 0.4483], ["Al", 0.1046, 0.1961, 0.9255], ["B", 0.1692, 0.3475, 0.8607], ["O", 0.1006, 0.8426, 0.8538], ["B", 0.3762, 0.437, 0.8651], ["Al", 0.4893, 0.5813, 0.5544], ["O", 0.7187, 0.9483, 0.9565], ["O", 0.7744, 0.7711, 0.7366], ["O", 0.4825, 0.9746, 0.4535], ["O", 0.8501, 0.4278, 0.5769], ["O", 0.1674, 0.9781, 0.7279], ["O", 0.4076, 0.8969, 0.6064], ["O", 0.1677, 0.5533, 0.9707], ["O", 0.5295, 0.0617, 0.8092], ["Al", 0.3924, 0.3131, 0.9336], ["O", 0.2765, 0.197, 0.9187], ["O", 0.4365, 0.0237, 0.7444], ["O", 0.1271, 0.6068, 0.4246], ["B", 0.9055, 0.2355, 0.7704], ["O", 0.4715, 0.6987, 0.5882], ["O", 0.7795, 0.8787, 0.5402], ["O", 0.0133, 0.2789, 0.5737], ["O", 0.1425, 0.8609, 0.7834], ["B", 0.1131, 0.1397, 0.465], ["B", 0.6997, 0.5699, 0.8498], ["O", 0.3568, 0.0512, 0.6534], ["O", 0.815, 0.945, 0.607], ["B", 0.8502, 0.5968, 0.9121], ["O", 0.8078, 0.2955, 0.4406], ["B", 0.2696, 0.138, 0.6578], ["B", 0.5425, 0.0172, 0.7645], ["O", 0.6105, 0.651, 0.8376], ["O", 0.4131, 0.4789, 0.8293], ["O", 0.9064, 0.9782, 0.7609], ["B", 0.3373, 0.419, 0.6144], ["Al", 0.7837, 0.9339, 0.7281], ["O", 0.7878, 0.5963, 0.8765], ["O", 0.5704, 0.8738, 0.5592], ["Al", 0.9626, 0.4827, 0.7901], ["O", 0.4125, 0.6201, 0.7177], ["B", 0.4838, 0.8199, 0.5842], ["B", 0.3219, 0.6767, 0.7382], ["O", 0.461, 0.7601, 0.9606], ["O", 0.1539, 0.4314, 0.6786], ["O", 0.6549, 0.7062, 0.5225], ["B", 0.8194, 0.9715, 0.5664], ["B", 0.5928, 0.1941, 0.525], ["Al", 0.0638, 0.0496, 0.7693], ["O", 0.0684, 0.3109, 0.8862], ["O", 0.9754, 0.4344, 0.4501], ["O", 0.1804, 0.17, 0.6327], ["O", 0.3786, 0.4066, 0.7342], ["O", 0.4098, 0.4435, 0.5817], ["B", 0.8882, 0.357, 0.4648], ["B", 0.9589, 0.3492, 0.8638], ["B", 0.519, 0.7203, 0.8566], ["B", 0.4393, 0.0015, 0.6257], ["O", 0.5913, 0.2682, 0.6191], ["O", 0.4872, 0.6838, 0.8948], ["Al", 0.2925, 0.3655, 0.6934], ["B", 0.8701, 0.0308, 0.8004], ["O", 0.335, 0.3838, 0.9763], ["B", 0.816, 0.6883, 0.7587], ["Al", 0.942, 0.1981, 0.5312], ["O", 0.9188, 0.4891, 0.922], ["Al", 0.0159, 0.9701, 0.8675], ["O", 0.735, 0.719, 0.4565], ["O", 0.3264, 0.7088, 0.4527], ["O", 0.8648, 0.9161, 0.8861], ["O", 0.1027, 0.5037, 0.767], ["O", 0.5951, 0.0968, 0.4997], ["B", 0.4508, 0.5087, 0.7361], ["B", 0.1163, 0.4239, 0.641], ["Al", 0.1666, 0.2493, 0.5883], ["O", 0.7433, 0.1266, 0.6402], ["B", 0.7221, 0.6498, 0.4913], ["O", 0.2674, 0.194, 0.5541], ["B", 0.4115, 0.7076, 0.9265], ["O", 0.5569, 0.5065, 0.7573], ["B", 0.1663, 0.5951, 0.7844], ["O", 0.5939, 0.2755, 0.8088], ["O", 0.0672, 0.0492, 0.4401], ["O", 0.5509, 0.053, 0.6204], ["Al", 0.5475, 0.4467, 0.8048], ["O", 0.1786, 0.2738, 0.8275], ["O", 0.695, 0.4582, 0.8298], ["O", 0.4697, 0.819, 0.8383], ["O", 0.3967, 0.0357, 0.8875], ["O", 0.1086, 0.7507, 0.9558], ["O", 0.4526, 0.3949, 0.8939], ["O", 0.765, 0.5356, 0.4946], ["O", 0.2677, 0.7855, 0.725], ["O", 0.3789, 0.0649, 0.5087], ["B", 0.1913, 0.6601, 0.9501], ["Al", 0.8346, 0.8582, 0.9365], ["B", 0.2641, 0.209, 0.8075], ["O", 0.6494, 0.9479, 0.8777], ["O", 0.6153, 0.4798, 0.5556], ["O", 0.0632, 0.1604, 0.5007], ["O", 0.999, 0.4224, 0.6283], ["O", 0.1108, 0.6634, 0.8146], ["Al", 0.2963, 0.0813, 0.7336], ["O", 0.6793, 0.2701, 0.5382], ["O", 0.211, 0.2098, 0.4513], ["O", 0.8112, 0.4151, 0.9786], ["Al", 0.5048, 0.9639, 0.8565], ["O", 0.3809, 0.3889, 0.6501], ["O", 0.8609, 0.6075, 0.7813], ["Al", 0.7585, 0.4243, 0.5337], ["O", 0.6364, 0.127, 0.4189], ["O", 0.249, 0.4296, 0.8747], ["B", 0.67, 0.8196, 0.5409], ["O", 0.864, 0.3563, 0.777], ["O", 0.2058, 0.4058, 0.6071], ["O", 0.2746, 0.1971, 0.6969], ["O", 0.2912, 0.6723, 0.9253], ["Al", 0.7611, 0.3019, 0.8199], ["O", 0.4052, 0.6106, 0.5112], ["O", 0.1256, 0.146, 0.9818], ["O", 0.3736, 0.3663, 0.4235], ["O", 0.0069, 0.1974, 0.753], ["O", 0.4773, 0.2284, 0.5422], ["B", 0.949, 0.3803, 0.5928], ["O", 0.2247, 0.1235, 0.7802]]}, "structure_after_r2scan": {"lattice_angstrom": [[10.88, 0.0, 0.0], [0.0, 10.88, 0.0], [0.0, 0.0, 33.115]], "sites_fractional": [["Si", 0.9857, 0.9798, 0.408], ["Si", 0.2653, 0.2684, 0.4081], ["Si", 0.0182, 0.5152, 0.4081], ["Si", 0.235, 0.7057, 0.4105], ["Si", 0.5284, 0.029, 0.4085], ["Si", 0.7357, 0.2329, 0.4039], ["Si", 0.4616, 0.4799, 0.4089], ["Si", 0.7752, 0.7812, 0.4151], ["Si", 0.1231, 0.3734, 0.3679], ["Si", 0.3762, 0.1256, 0.3695], ["Si", 0.1324, 0.8662, 0.3729], ["Si", 0.3679, 0.6154, 0.3645], ["Si", 0.6207, 0.3818, 0.3709], ["Si", 0.8771, 0.1192, 0.3668], ["Si", 0.6267, 0.8726, 0.3722], ["Si", 0.8723, 0.6301, 0.3728], ["Si", 0.9992, 0.2482, 0.3275], ["Si", 0.2498, 0.9969, 0.3299], ["Si", 0.0014, 0.7496, 0.3297], ["Si", 0.2441, 0.4941, 0.3252], ["Si", 0.5, 0.2527, 0.3284], ["Si", 0.7468, 0.9958, 0.3278], ["Si", 0.5002, 0.7494, 0.3294], ["Si", 0.7499, 0.5038, 0.33], ["Si", 0.125, 0.125, 0.2875], ["Si", 0.375, 0.375, 0.2875], ["Si", 0.125, 0.625, 0.2875], ["Si", 0.375, 0.875, 0.2875], ["Si", 0.625, 0.125, 0.2875], ["Si", 0.875, 0.375, 0.2875], ["Si", 0.625, 0.625, 0.2875], ["Si", 0.875, 0.875, 0.2875], ["Si", 0.0, 0.0, 0.2464], ["Si", 0.25, 0.25, 0.2464], ["Si", 0.0, 0.5, 0.2464], ["Si", 0.25, 0.75, 0.2464], ["Si", 0.5, 0.0, 0.2464], ["Si", 0.75, 0.25, 0.2464], ["Si", 0.5, 0.5, 0.2464], ["Si", 0.75, 0.75, 0.2464], ["Si", 0.125, 0.375, 0.2053], ["Si", 0.375, 0.125, 0.2053], ["Si", 0.125, 0.875, 0.2053], ["Si", 0.375, 0.625, 0.2053], ["Si", 0.625, 0.375, 0.2053], ["Si", 0.875, 0.125, 0.2053], ["Si", 0.625, 0.875, 0.2053], ["Si", 0.875, 0.625, 0.2053], ["Si", 0.0, 0.25, 0.1643], ["Si", 0.25, 0.0, 0.1643], ["Si", 0.0, 0.75, 0.1643], ["Si", 0.25, 0.5, 0.1643], ["Si", 0.5, 0.25, 0.1643], ["Si", 0.75, 0.0, 0.1643], ["Si", 0.5, 0.75, 0.1643], ["Si", 0.75, 0.5, 0.1643], ["Si", 0.125, 0.125, 0.1232], ["Si", 0.375, 0.375, 0.1232], ["Si", 0.125, 0.625, 0.1232], ["Si", 0.375, 0.875, 0.1232], ["Si", 0.625, 0.125, 0.1232], ["Si", 0.875, 0.375, 0.1232], ["Si", 0.625, 0.625, 0.1232], ["Si", 0.875, 0.875, 0.1232], ["Si", 0.0031, 0.0005, 0.0807], ["Si", 0.2507, 0.249, 0.0838], ["Si", 0.9956, 0.5067, 0.082], ["Si", 0.2545, 0.751, 0.0805], ["Si", 0.4957, 0.9977, 0.0812], ["Si", 0.7545, 0.247, 0.082], ["Si", 0.4995, 0.4981, 0.0847], ["Si", 0.7542, 0.7487, 0.0818], ["Si", 0.1241, 0.3762, 0.0458], ["Si", 0.3743, 0.1335, 0.0402], ["Si", 0.1391, 0.8874, 0.0384], ["Si", 0.3799, 0.6159, 0.042], ["Si", 0.6241, 0.3764, 0.045], ["Si", 0.8706, 0.1161, 0.038], ["Si", 0.6206, 0.8648, 0.0419], ["Si", 0.8871, 0.6394, 0.0372], ["Si", 0.0157, 0.2403, 0.0056], ["Si", 0.2327, 0.0435, 0.9956], ["Si", 0.0061, 0.7873, 0.9953], ["Si", 0.2507, 0.4894, 0.0036], ["Si", 0.5283, 0.2322, 0.0025], ["Si", 0.7179, 0.0057, 0.0002], ["Si", 0.5272, 0.7119, 0.0011], ["Si", 0.7345, 0.5166, 0.0077], ["B", 0.1793, 0.8835, 0.7418], ["O", 0.2946, 0.0147, 0.9509], ["O", 0.5, 0.2568, 0.9559], ["O", 0.8348, 0.7151, 0.9255], ["O", 0.8548, 0.1092, 0.5513], ["O", 0.8449, 0.2902, 0.8617], ["B", 0.1051, 0.806, 0.8154], ["O", 0.9678, 0.4594, 0.8388], ["O", 0.7888, 0.9987, 0.6784], ["Al", 0.5312, 0.3694, 0.5728], ["O", 0.8666, 0.3618, 0.5061], ["O", 0.988, 0.3136, 0.9587], ["O", 0.0601, 0.0778, 0.9034], ["O", 0.6331, 0.6107, 0.9866], ["O", 0.3721, 0.2444, 0.8093], ["B", 0.4724, 0.066, 0.486], ["B", 0.7555, 0.9694, 0.8609], ["B", 0.3504, 0.1996, 0.5274], ["O", 0.7763, 0.9733, 0.8204], ["O", 0.6333, 0.9892, 0.7509], ["B", 0.4007, 0.6396, 0.471], ["B", 0.3186, 0.0869, 0.9174], ["O", 0.9823, 0.0622, 0.8173], ["B", 0.9065, 0.4182, 0.9538], ["O", 0.9165, 0.893, 0.9785], ["O", 0.6292, 0.1247, 0.0023], ["O", 0.2576, 0.6438, 0.7688], ["O", 0.8071, 0.1718, 0.79], ["B", 0.5907, 0.1687, 0.6293], ["B", 0.4872, 0.2001, 0.8073], ["B", 0.7716, 0.0431, 0.641], ["O", 0.8824, 0.8831, 0.4253], ["O", 0.4828, 0.5635, 0.4496], ["Al", 0.0983, 0.2116, 0.9253], ["B", 0.1592, 0.3553, 0.8576], ["O", 0.0904, 0.8614, 0.8504], ["B", 0.3668, 0.4473, 0.8603], ["Al", 0.4824, 0.6111, 0.5547], ["O", 0.7078, 0.9553, 0.9546], ["O", 0.7687, 0.7847, 0.7301], ["O", 0.4726, 0.9913, 0.4534], ["O", 0.8335, 0.4487, 0.5787], ["O", 0.1485, 0.9956, 0.7241], ["O", 0.397, 0.9093, 0.6184], ["O", 0.1552, 0.5874, 0.9828], ["O", 0.512, 0.073, 0.8073], ["Al", 0.3829, 0.3287, 0.9314], ["O", 0.2679, 0.2103, 0.9181], ["O", 0.4265, 0.0518, 0.741], ["O", 0.1231, 0.6121, 0.4241], ["B", 0.8881, 0.2487, 0.768], ["O", 0.4548, 0.7187, 0.5916], ["O", 0.7592, 0.9163, 0.5416], ["O", 0.005, 0.3107, 0.5728], ["O", 0.1298, 0.8792, 0.7801], ["B", 0.0976, 0.1526, 0.4638], ["B", 0.6861, 0.5621, 0.857], ["O", 0.3112, 0.0532, 0.6644], ["O", 0.8103, 0.9791, 0.6078], ["B", 0.8404, 0.5983, 0.915], ["O", 0.8014, 0.2944, 0.4433], ["B", 0.2515, 0.1651, 0.6576], ["B", 0.527, 0.0304, 0.7628], ["O", 0.6196, 0.6637, 0.8471], ["O", 0.4079, 0.4975, 0.8259], ["O", 0.8939, 0.9916, 0.7585], ["B", 0.3279, 0.4537, 0.614], ["Al", 0.7687, 0.9501, 0.7266], ["O", 0.7595, 0.5426, 0.8889], ["O", 0.5629, 0.8993, 0.571], ["Al", 0.9408, 0.4959, 0.7888], ["O", 0.4084, 0.6478, 0.7188], ["B", 0.4729, 0.8393, 0.5931], ["B", 0.3089, 0.6986, 0.7363], ["O", 0.4576, 0.7618, 0.9606], ["O", 0.143, 0.4667, 0.6779], ["O", 0.6372, 0.7407, 0.5265], ["B", 0.8078, 0.0064, 0.567], ["B", 0.5763, 0.226, 0.5202], ["Al", 0.0511, 0.0679, 0.766], ["O", 0.0584, 0.3253, 0.8838], ["O", 0.9606, 0.4474, 0.4481], ["O", 0.193, 0.1981, 0.625], ["O", 0.3712, 0.4339, 0.7334], ["O", 0.3959, 0.4701, 0.5801], ["B", 0.8768, 0.3705, 0.4643], ["B", 0.9469, 0.3594, 0.8618], ["B", 0.5178, 0.7271, 0.8618], ["B", 0.4135, 0.0105, 0.6406], ["O", 0.5365, 0.2653, 0.6115], ["O", 0.4622, 0.6781, 0.895], ["Al", 0.2809, 0.3995, 0.6929], ["B", 0.8601, 0.0427, 0.7983], ["O", 0.3079, 0.4123, 0.9673], ["B", 0.8004, 0.7011, 0.7538], ["Al", 0.9303, 0.2294, 0.5304], ["O", 0.9311, 0.5133, 0.929], ["Al", 0.0084, 0.9896, 0.8655], ["O", 0.7133, 0.7504, 0.4588], ["O", 0.3201, 0.7189, 0.4512], ["O", 0.8583, 0.9406, 0.8854], ["O", 0.0806, 0.5161, 0.7651], ["O", 0.5813, 0.1207, 0.499], ["B", 0.4461, 0.5342, 0.7355], ["B", 0.1062, 0.4566, 0.6402], ["Al", 0.1622, 0.2884, 0.5837], ["O", 0.714, 0.1563, 0.6342], ["B", 0.7056, 0.6848, 0.4942], ["O", 0.25, 0.238, 0.5454], ["B", 0.3972, 0.7085, 0.9286], ["O", 0.554, 0.5273, 0.7557], ["B", 0.1424, 0.6117, 0.7805], ["O", 0.5804, 0.2852, 0.8049], ["O", 0.0538, 0.0495, 0.4448], ["O", 0.5189, 0.0732, 0.6443], ["Al", 0.5394, 0.4559, 0.8015], ["O", 0.1639, 0.2782, 0.825], ["O", 0.6808, 0.4658, 0.8291], ["O", 0.4777, 0.8298, 0.8433], ["O", 0.3875, 0.0531, 0.8858], ["O", 0.085, 0.7611, 0.9527], ["O", 0.4404, 0.3962, 0.8882], ["O", 0.7522, 0.5725, 0.4983], ["O", 0.2588, 0.8086, 0.7225], ["O", 0.3639, 0.0942, 0.5054], ["B", 0.1752, 0.6757, 0.9541], ["Al", 0.8281, 0.8722, 0.9348], ["B", 0.2501, 0.221, 0.8026], ["O", 0.6454, 0.9896, 0.8768], ["O", 0.6046, 0.5062, 0.558], ["O", 0.0438, 0.1932, 0.4973], ["O", 0.9883, 0.4521, 0.6279], ["O", 0.0868, 0.6831, 0.81], ["Al", 0.2846, 0.0955, 0.725], ["O", 0.6618, 0.298, 0.5368], ["O", 0.1975, 0.215, 0.4482], ["O", 0.8038, 0.4163, 0.9767], ["Al", 0.4995, 0.9803, 0.8571], ["O", 0.3707, 0.4323, 0.6504], ["O", 0.84, 0.6196, 0.7772], ["Al", 0.7461, 0.4535, 0.5343], ["O", 0.6342, 0.1318, 0.4189], ["O", 0.2386, 0.4415, 0.8683], ["B", 0.6541, 0.8516, 0.5463], ["O", 0.8452, 0.3681, 0.7754], ["O", 0.1954, 0.44, 0.6068], ["O", 0.2559, 0.2321, 0.6942], ["O", 0.2759, 0.6798, 0.9299], ["Al", 0.7473, 0.3095, 0.8194], ["O", 0.402, 0.6359, 0.5111], ["O", 0.1217, 0.1506, 0.9815], ["O", 0.3689, 0.3682, 0.4239], ["O", 0.9892, 0.2134, 0.7497], ["O", 0.458, 0.2723, 0.5314], ["B", 0.9374, 0.4073, 0.5928], ["O", 0.2123, 0.141, 0.7735]]}, "definitions": "The barrier for holes is the channel's valence edge less the insulator's, and that for electrons is the insulator's conduction edge less the channel's. By our own rule, the glass's valence edge passes over one filled level for every 20 anions, which in oxides usually puts it 0.2 to 0.7 eV under the highest, and with nitrogen can put it further. Its conduction edge passes over up to as many empty levels that are spread over fewer than ten atoms.", "run_times": ["r²SCAN and HSE06 on the channel's crystal in our DFT code (8 atoms): 26 s on 16 vCPUs (Intel Xeon).", "melt, quench and vibrations of the glass with PET-MAD, 6 runs (125 atoms): 2,327 to 3,425 s each on 4 vCPUs (AMD EPYC).", "r²SCAN relaxation of the glass in our DFT code, 6 runs (125 atoms): 206 to 721 s each on 16 vCPUs (AMD EPYC, Intel Xeon).", "levels of the glass in our DFT code, once with HSE06 and twice with dielectric-dependent PBE0, 6 runs (125 atoms): 221 to 334 s each on 16 vCPUs (AMD EPYC).", "melt and quench of the insulator on the channel with PET-MAD, 10 runs (244 atoms): 514 to 1,695 s each on 16 vCPUs (AMD EPYC, Intel Xeon).", "r²SCAN relaxation of the stack in our DFT code, 10 runs (244 atoms): 116 to 311 s each on 16 vCPUs (AMD EPYC, Intel Xeon)."]}